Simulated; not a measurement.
{"formula": "Co3Ir5", "space_group": "C2/c", "property": "Bader charges", "method": {"name": "r²SCAN, with Bader's analysis of the density", "program": "our DFT code", "known_error": "In our tests on over 100 crystals, our DFT code's and VASP's mean charges of an element differed by 0.01 e in the median, and by about 0.3 e at most, in perchlorates, where our DFT code's match a calculation with all the electrons."}, "notes": ["Sites are numbered by element in the order of the structure's list, and are given only where an element's atoms differ by 0.05 e or more.", "A Bader charge is not an oxidation state: in a salt it's usually smaller, and in an alloy it also counts how the atoms share the space.", "Our own script averages the atoms' charges, and gives any maximum of the density on a bond between two like atoms of a non-metal or metalloid to those atoms.", "Electrons between the atoms, as in an electride, count as an atom's unless the density has a maximum there.", "The values leave out spin–orbit coupling.", "The remaining notes are on the crystal's structure and ground state.", "r²SCAN puts the magnetic metals Cr, Fe and Co too low in energy beside many of their compounds, so one that has been made can seem unstable, most of all where that element is among its competing phases.", "r²SCAN can give a metal moments that are too large, or that the real one lacks, and can choose the wrong order."], "values": {"mean_charges_e": {"Co": 0.47, "Ir": -0.28}, "charges_of_unlike_sites_e": {"Ir1": -0.21, "Ir2": -0.33, "Ir3": -0.27}, "mean_basin_volumes_Å3": {"Co": 9.7, "Ir": 15.2}}, "structure": {"cell": {"a": 10.066, "b": 9.259, "c": 5.029, "beta": 116.16}, "sites": [["Co", "4e", 0, 0.0432, 0.25], ["Co", "8f", 0.1248, 0.289, 0.4964], ["Ir", "4e", 0, 0.5405, 0.25], ["Ir", "8f", 0.1223, 0.207, 0.0025], ["Ir", "8f", 0.2457, 0.0416, 0.7451]], "relaxed_in": "r²SCAN", "starting_structure": "a calculated one from the Alexandria database"}, "ground_state": {"method": "r²SCAN", "program": "our DFT code", "energy_above_hull_meV_per_atom": 42, "magnetic_order": "ferromagnetic"}, "run_times": {"this_property": ["Our DFT code, r²SCAN single point with Bader charges (16 atoms, 480 k-points, spin-polarised): 1.9 min on 16 vCPUs (AMD EPYC)."]}}